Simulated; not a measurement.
{"formula": "InAlP2", "space_group": "P-4m2", "property": "a dopant's or impurity's charge states, levels and formation energy", "of": {"defect": "interstitial Ni"}, "series": ["Guests between the atoms in InAlP2 (P-4m2)", "Ni between the atoms in different crystals"], "results": {"r²SCAN": {"method": {"name": "r²SCAN supercell at one k-point, searched from several starting structures in PBEsol, corrected for its size, and set against HSE06's band edges, with the energies of the states that are stable or nearly so from a larger supercell of 96 atoms", "program": "VASP 6.6.1 for the supercells and the alignment of the band edges, and our DFT code for the host's permittivities, gap in HSE06 and competing phases, with our own scripts for the search, the relaxations and the size correction", "known_error": "As it's run here, against 10 measured levels of interstitials (all in Si or Ge), this method was 0.08 eV off on average, or 7% of the gap (18% at worst), where guessing mid-gap is 27% off. Any that it didn't find in the gap (2) count as at its edge. That passed our mark. The tests of the method as it's run here weren't blind: the calculation, and our rules for which values count, were refined after results on those cases had been seen, though nothing was fitted to them. Formation energies were checked only for 8 interstitial 3d metals in Si, and were 0.43 eV (16%) from measured ones on average, and mostly too low.", "formation_energies": "They are VASP's, all raised by 0.03 eV, which is our DFT code's difference from it on single points at a charge of 0, each with its own elements. That is because VASP's PAW files here are lighter."}, "values": {"host_band_gap_in_HSE06_eV": 2.27, "stable_charges": [2, 1, 0], "further_charges_may_be_stable": true, "transition_levels": [{"charges": "+2/+1", "above_valence_band_eV": 0.13, "below_conduction_band_eV": 2.14}, {"charges": "+1/0", "above_valence_band_eV": 0.7, "below_conduction_band_eV": 1.57}], "formation_energy_with_fermi_level_at_valence_band_top_eV": {"+3": 1.24, "+2": 0.73, "+1": 0.85, "0": 1.55}, "formation_energy_with_fermi_level_in_mid_gap_eV": 1.55, "growth_for_these_energies": {"favours_the_defect": "most", "chemical_potentials_from_elements_at_0_K_eV": {"Ni": -0.47}, "in_equilibrium_with": ["the phases into which the crystal would decompose, in its place", "solid Ni₂P from Alexandria", "solid NiAl from the Materials Project", "solid AlP from the Materials Project"]}, "unpaired_electrons": {"+2": 2, "+1": 1, "0": 0}}, "bader_charges": {"method": "Bader's partition of r²SCAN's density in our DFT code, on VASP's structures and spins, in units of e. They are usually much smaller than formal charges.", "by_the_cell's_charge": {"+2": {"guest": 0.42, "nearest_neighbours": [{"element": "P", "count": 4, "mean_charge": -1.53, "in_the_perfect_crystal": -1.58}]}, "+1": {"guest": 0.11, "nearest_neighbours": [{"element": "In", "count": 1, "mean_charge": 0.97, "in_the_perfect_crystal": 0.97}, {"element": "Al", "count": 2, "mean_charge": 2.21, "in_the_perfect_crystal": 2.2}, {"element": "P", "count": 3, "mean_charge": -1.52, "in_the_perfect_crystal": -1.59}]}, "0": {"guest": -0.16, "nearest_neighbours": [{"element": "In", "count": 1, "mean_charge": 0.93, "in_the_perfect_crystal": 0.97}, {"element": "Al", "count": 2, "mean_charge": 2.21, "in_the_perfect_crystal": 2.2}, {"element": "P", "count": 3, "mean_charge": -1.56, "in_the_perfect_crystal": -1.59}]}}}, "second_code": {"method": "Our DFT code repeated the stable states in r²SCAN as single points on VASP's structures and spins, with its own PAW files and its own energies of the elements. It then searched each for a lower electronic state, with the spin free and the atoms held. The structures, the band edges, any change in a larger supercell and any hydrogen-like estimate are taken from the first calculation, so those aren't checked.", "levels_above_valence_band": {"(+2/+1)": {"VASP_eV": 0.13, "dft_eV": 0.14, "difference_as_percent_of_the_gap": 0.6}, "(+1/0)": {"VASP_eV": 0.7, "dft_eV": 0.72, "difference_as_percent_of_the_gap": 1.0}}, "formation_energy_from_the_elements_in_mid_gap": {"VASP_eV": 1.05, "dft_eV": 1.08, "difference_as_percent": 2.6}, "search_by_charge": {"+2": "It found no state more than 0.05 eV lower.", "+1": "It found no state more than 0.05 eV lower.", "0": "It found no state more than 0.05 eV lower."}}, "g0w0": {"method": "Our DFT code ran G₀W₀ from r²SCAN, without spin–orbit coupling, on the host's own cell, with a k-mesh of 4×4×3, and on the defect's closed shells, with the supercell's 48 sites and one k-point. A closed shell's quasiparticle gives the level with the atoms held, and our own code corrects that for the cell's size, taking its charge as a point. VASP's energy of the relaxation that follows is added where an electron leaves, and subtracted where one arrives. A level that takes several electrons at once is the mean of its steps. These levels weren't converged in the cell's size or checked against measurements, and a d or f level can depend strongly on the functional from which G₀W₀ starts.", "host's_gap_eV": 2.49, "levels": {"(+1/0)": {"r²SCAN's_level_as_percent_of_HSE06's_gap": 31, "G₀W₀'s_level_above_its_valence_band_eV": 0.88, "as_percent_of_its_gap": 35, "steps": [{"from_charge": 0, "to_charge": 1, "G₀W₀'s_level_with_the_atoms_held_eV": 0.7, "r²SCAN's_relaxation_energy_eV": 0.19, "change_in_a_larger_supercell_eV": -0.01}]}}}}, "HSE06": {"method": {"name": "HSE06 supercell at one k-point, with the atoms relaxed from where r²SCAN left them after a search in PBEsol, and also from where the other hybrid did, and corrected for its size, with r²SCAN's changes of energy in a larger supercell of 96 atoms", "program": "Our DFT code, after the semilocal runs in VASP 6.6.1, with our own scripts for the search, the relaxations and the size correction", "known_error": "As it's run here, against 9 measured levels of interstitials (all in Si or Ge), this method was 0.13 eV off on average, or 12% of the gap (28% at worst), where guessing mid-gap is 26% off. Any that it didn't find in the gap (2) count as at its edge. That missed our pass mark, since it lacked over a fifth of the levels. It gave no value for 1 more. The tests of the method as it's run here weren't blind: the calculation, and our rules for which values count, were refined after results on those cases had been seen, though nothing was fitted to them."}, "values": {"host_band_gap_eV": 2.27, "stable_charges": [1, 0], "further_charges_may_be_stable": true, "transition_levels": [{"charges": "+1/0", "above_valence_band_eV": 1.05, "below_conduction_band_eV": 1.22}]}, "second_code": {"method": "For a random sample, VASP repeated this study in HSE06 with its own PAW files, from the same structures of r²SCAN's, which it relaxed. It shares the host's gap, the step from the supercell's k-point to the valence-band top, the permittivity and r²SCAN's changes in a larger supercell. It tried only the spins that r²SCAN had, and made no search for a lower state.", "levels_above_valence_band": {"(+1/0)": {"dft_eV": 1.05, "VASP_eV": 1.01, "difference_as_percent_of_the_gap": -1.7}}, "formation_energy_from_the_elements_in_mid_gap": {"dft_eV": 0.87, "VASP_eV": 0.73, "difference_as_percent": -15.7}}}, "DD-RSH-CAM": {"method": {"name": "DD-RSH-CAM supercell at one k-point, with the atoms relaxed from where r²SCAN left them after a search in PBEsol, and also from where the other hybrid did, and corrected for its size, with r²SCAN's changes of energy in a larger supercell of 96 atoms", "program": "Our DFT code, after the semilocal runs in VASP 6.6.1, with our own scripts for the search, the relaxations and the size correction", "known_error": "As it's run here, against 9 measured levels of interstitials (all in Si or Ge), this method was 0.23 eV off on average, or 20% of the gap (54% at worst), and mostly too high, where guessing mid-gap is 26% off. Any that it didn't find in the gap (2) count as at its edge. That missed our pass mark, since it lacked over a fifth of the levels. It gave no value for 1 more. The tests of the method as it's run here weren't blind: the calculation, and our rules for which values count, were refined after results on those cases had been seen, though nothing was fitted to them."}, "values": {"host_band_gap_eV": 2.38, "stable_charges": [2, 1, 0], "further_charges_may_be_stable": true, "transition_levels": [{"charges": "+2/+1", "above_valence_band_eV": 0.78, "below_conduction_band_eV": 1.59}, {"charges": "+1/0", "above_valence_band_eV": null, "below_conduction_band_eV": null}], "capture_of_a_carrier": {"charge_before": 2, "captures": "electron", "zero_phonon_line_eV": 1.59, "relaxation_energy_eV": 0.19, "mean_phonon_energy_meV": 34, "huang_rhys_factor": 5.4, "classical_barrier_to_nonradiative_capture_eV": 2.66, "emission_peak_if_radiative_eV": 1.41, "emission_width_at_300_K_eV": 0.25}}, "second_code": {"method": "For a random sample, VASP repeated this study in DD-RSH-CAM with its own PAW files, from the same structures of r²SCAN's, which it relaxed. It shares the host's gap, the step from the supercell's k-point to the valence-band top, the permittivity and r²SCAN's changes in a larger supercell. It tried only the spins that r²SCAN had, and made no search for a lower state.", "levels_above_valence_band": {"(+2/+1)": {"dft_eV": 0.78, "VASP_eV": 0.78, "difference_as_percent_of_the_gap": -0.3}}}}}, "formation_energy_from_the_elements_in_mid_gap": {"about": "The guest comes from its element at 0 K, and any atom that it replaces returns to its own, so no compound limits their chemical potentials. The Fermi level is in the middle of HSE06's gap, and each method has its own lowest charge there. The elements have r²SCAN's structures and magnetic orders in each method, but for weak moments and moves worth under 0.05 eV, and any change that r²SCAN found in a larger supercell is added in each. Unless it's noted otherwise, the r²SCAN and rev-vdW-DF2 values are VASP's, shifted by our DFT code's difference from it on single points in r²SCAN. The HSE06 value comes from the same code and supercells as its levels, with no dispersion forces. The rev-vdW-DF2 value comes from single points in VASP on r²SCAN's structures and spins, at each charge within 0.5 eV of the lowest in r²SCAN. HSE06's and rev-vdW-DF2's formation energies haven't been checked against measurements. HSE06's value rests on elemental Ni, and a hybrid is poorly suited to a magnetic metal.", "r²SCAN": {"program": "VASP, shifted towards our DFT code", "charge": 0, "energy_eV": 1.08}, "HSE06": {"program": "our DFT code", "charge": 0, "energy_eV": 0.87, "by_charge_with_fermi_level_at_valence_band_top_eV": {"+1": -0.18, "0": 0.87}}, "rev-vdW-DF2": {"program": "VASP, shifted towards our DFT code", "charge": 0, "energy_eV": 1.02}, "agreement": {"on_the_sign": "they agree", "spread_eV": 0.21, "spread_as_percent_of_the_mean_size": 21}}, "explaining_quantities": {"about": "These are for the first supercell, and the charges that came out stable, except those whose energy is only an estimate. Each functional relaxes from the last one's structure, and stops once it's predicted to gain under 8 meV more (16 in r²SCAN, after its first step), so distances may be a few hundredths of an Å off its own minimum, or still the last one's. One k-point can split bonds that should be equal, by as much as 6% for a soft centre in a narrow gap, and so a splitting of that size doesn't show a real distortion. A guest's move off its site may be false too. Orbitals are Kohn–Sham ones at the supercell's one k-point, which misses the band edges, and count from that functional's own valence-band top with no correction for the cell's charge, so they aren't transition levels. The nearest atoms needn't all be bonded.", "host_band_edges_on_r²SCAN's_structure_with_the_mean_potentials_aligned": {"r²SCAN": {"valence_band_top_eV": 0.0, "conduction_band_bottom_eV": 1.92}, "HSE06": {"valence_band_top_eV": -0.27, "conduction_band_bottom_eV": 2.0}}, "host_static_permittivity_in_r²SCAN_principal_values": [10.9, 10.9, 11.0], "r²SCAN": {"moments_and_shares": "within VASP's atomic spheres", "by_charge": {"+2": {"nearest_atoms_Å": {"P": [2.31, 2.36, 2.38, 2.39], "Al": [2.82]}, "largest_move_of_a_host_atom_Å": 0.15, "the_cell's_moment_μB": 2, "moment_on_the_guest_μB": 1.06, "highest_filled_orbital": {"eV": -0.32, "percent_on_the_guest": 36}, "lowest_empty_orbital": {"eV": 0.22, "percent_on_the_guest": 66}}, "+1": {"no_atom_moved_in_this_functional": true, "nearest_atoms_Å": {"P": [2.26, 2.26, 2.27], "Al": [2.58, 2.58], "In": [2.64]}, "largest_move_of_a_host_atom_Å": 0.14, "the_cell's_moment_μB": 1, "moment_on_the_guest_μB": 0.58, "highest_filled_orbital": {"eV": -0.11, "percent_on_the_guest": 58}, "lowest_empty_orbital": {"eV": 0.6, "percent_on_the_guest": 68}}, "0": {"no_atom_moved_in_this_functional": true, "nearest_atoms_Å": {"P": [2.27, 2.27, 2.27], "Al": [2.48, 2.5], "In": [2.56]}, "largest_move_of_a_host_atom_Å": 0.11, "the_cell's_moment_μB": 0, "highest_filled_orbital": {"eV": 0.53, "percent_on_the_guest": 66}, "lowest_empty_orbital": {"eV": 2.13, "percent_on_the_guest": 11}}}}, "HSE06": {"moments_and_shares": "Hirshfeld's and Voronoi's, in our DFT code", "by_charge": {"+1": {"nearest_atoms_Å": {"P": [2.4, 2.4, 2.42, 2.42], "Al": [2.86, 2.87, 2.88, 2.89], "In": [2.92, 2.96]}, "largest_move_of_a_host_atom_Å": 0.1, "the_cell's_moment_μB": 1, "moment_on_the_guest_μB": 0.89, "highest_filled_orbital": {"eV": -0.25, "percent_on_the_guest": 23}, "lowest_empty_orbital": {"eV": 2.2, "percent_on_the_guest": 54}}, "0": {"nearest_atoms_Å": {"P": [2.27, 2.28, 2.28], "Al": [2.48, 2.5], "In": [2.55]}, "largest_move_of_a_host_atom_Å": 0.11, "the_cell's_moment_μB": 0, "highest_filled_orbital": {"eV": 0.35, "percent_on_the_guest": 36}, "lowest_empty_orbital": {"eV": 2.52, "percent_on_the_guest": 3}}}}, "DD-RSH-CAM": {"moments_and_shares": "Hirshfeld's and Voronoi's, in our DFT code", "by_charge": {"+2": {"nearest_atoms_Å": {"P": [2.38, 2.41, 2.43, 2.44], "Al": [2.89, 2.91, 2.96], "In": [2.97]}, "largest_move_of_a_host_atom_Å": 0.15, "the_cell's_moment_μB": 2, "moment_on_the_guest_μB": 1.77, "highest_filled_orbital": {"eV": -0.5, "percent_on_the_guest": 0}, "lowest_empty_orbital": {"eV": 2.23, "percent_on_the_guest": 26}}, "+1": {"nearest_atoms_Å": {"P": [2.4, 2.41, 2.44, 2.45], "Al": [2.87, 2.87, 2.88, 2.89], "In": [2.92, 2.96]}, "largest_move_of_a_host_atom_Å": 0.1, "the_cell's_moment_μB": 1, "moment_on_the_guest_μB": 0.99, "highest_filled_orbital": {"eV": -0.37, "percent_on_the_guest": 10}, "lowest_empty_orbital": {"eV": 2.59, "percent_on_the_guest": 4}}}}}, "structure": {"host": {"relaxed_in": "r²SCAN", "relaxed_by": "our DFT code", "cell": {"a": 4.016, "c": 5.694}, "sites": [["In", "1a", 0, 0, 0], ["Al", "1c", 0.5, 0.5, 0.5], ["P", "2g", 0, 0.5, 0.2724]], "starting_structure": "a calculated one, made by putting other elements into a structure from the Materials Project or the Crystallography Open Database and relaxing it with the learned potential PET-OMat"}, "defect_in_r²SCAN": {"supercell_vectors_Å": [[-4.016, -8.033, -5.694], [4.016, -8.033, 5.694], [-8.033, 4.016, 5.694]], "the_16_nearest_atoms_from_the_guest_by_charge_Å": {"+2": [["P", 1.93, 0.04, 1.27], ["P", -0.09, -1.95, -1.32], ["P", -2.05, 0.04, 1.2], ["P", -0.07, 2.0, -1.3], ["Al", 1.97, -2.02, -0.05], ["Al", 1.99, 2.09, -0.05], ["Al", -2.15, -2.02, -0.05], ["In", -0.13, 0.05, 2.95], ["Al", -2.14, 2.1, -0.05], ["In", -0.07, 0.04, -3.03], ["P", 1.91, -4.0, 1.25], ["P", 3.97, -1.96, -1.33], ["P", 3.96, 2.05, -1.33], ["P", 1.93, 4.07, 1.26], ["P", -2.11, -3.98, 1.26], ["P", -2.07, 4.06, 1.27]], "+1": [["P", -0.54, 2.02, -0.86], ["P", -0.54, -2.02, -0.85], ["P", 1.47, 0.0, 1.73], ["Al", 1.54, -2.04, 0.37], ["Al", 1.53, 2.04, 0.37], ["In", -0.51, 0.0, -2.59], ["P", -2.5, 0.0, 1.7], ["Al", -2.56, 2.02, 0.43], ["Al", -2.56, -2.02, 0.43], ["In", -0.53, 0.0, 3.31], ["P", 3.52, 2.02, -0.9], ["P", 3.53, -2.01, -0.9], ["In", 3.5, 0.0, -2.43], ["P", 1.53, 0.0, -4.03], ["P", 1.46, -4.02, 1.7], ["P", 1.46, 4.02, 1.7]], "0": [["P", -0.66, -2.02, -0.79], ["P", -0.66, 2.03, -0.79], ["P", 1.38, 0.02, 1.81], ["Al", 1.39, -2.0, 0.48], ["Al", 1.38, 2.03, 0.49], ["In", -0.66, 0.0, -2.47], ["P", -2.62, 0.01, 1.79], ["Al", -2.66, -2.0, 0.49], ["Al", -2.67, 2.03, 0.5], ["In", -0.62, 0.02, 3.37], ["P", 3.39, -2.0, -0.81], ["P", 3.38, 2.04, -0.81], ["In", 3.35, 0.02, -2.33], ["P", 1.39, 0.01, -3.95], ["P", 1.36, -4.0, 1.78], ["P", 1.35, 4.03, 1.79]]}}}, "notes": {"on all the methods": ["Charges from +4 to 0 were calculated, in a supercell of 48 atoms whose images lie 10.6 Å apart. There, at one mean-value k-point, away from Γ, VASP relaxed 148 defect structures with PBEsol, and then, with r²SCAN, the best at each charge that the defect held. A relaxation stops, often at its first step in the second functional, once it is predicted to gain under 4 meV more in the first or 8 meV in the second (16 after its first step), and that gain is counted. One that runs out of steps may have up to 50 meV left. The size correction (after Kumagai and Oba) uses a static permittivity of 10.9 to 11.0 by axis. Of the structures in PBEsol, 96 began from random places, at charges of +3, +2, +1 and 0, and eleven of these came to no usable end. An earlier best structure at each such charge was also relaxed further in PBEsol, towards a tolerance of 0.2 meV. Where PBEsol left other forms near the best there, the lowest few were relaxed in r²SCAN too. Last, six in PBEsol began from the best structure of a nearby charge. That stage, with its finds carried to nearby charges, lowered the first supercell's own state by 0.17 eV at +2. Since the first supercell's size can decide between close structures, two more of them, at a charge of 0, were relaxed in r²SCAN in a larger one too. No clearly lower state came of that.", "Only its likeliest places and some random ones were calculated, so a lower one may have been missed.", "A guest that takes a host atom's site, and leaves that atom between the others, can count as this defect too, but the search often misses such forms. The values aren't compared with those of the two as separate defects, which may cost less.", "Only the nearest neighbours are listed, so longer bonds may be left out.", "Every value leaves out spin–orbit coupling, which in r²SCAN narrows the host's gap by 0.05 eV (3%).", "The host was relaxed with its symmetry kept. On a coarser k-mesh that both codes took, VASP's gap with the supercell's PAW files differs from our DFT code's in HSE06 by +0.003 eV (+0.1%), and in DD-RSH-CAM by +0.011 eV (+0.5%).", "DD-RSH-CAM's share of exact exchange comes from the electronic permittivity in r²SCAN, and wasn't made self-consistent. Fitted to the screening in the random-phase approximation on r²SCAN's bands, its inverse range is 1.22 Å⁻¹.", "The search can still miss a lower structure. In 91 settled defects of a random sample, twelve further random starting structures at each charge that they held lowered the least energy at some Fermi level by over 0.1 eV in 11, in r²SCAN's first supercell. The median of those falls was 0.4 eV (17% of the gap), and the largest 1.9 eV. Counting unstable charges too, 27 of 424 states fell by over 0.1 eV. This record's search had one more round than was tested there, and how often that still misses a structure wasn't measured.", "At a charge of +2, the search's last stage replaced its earlier state, for a gain of under 0.5 eV. That earlier state could still be the lower in a larger supercell or a hybrid.", "To scale any error here, 0.1 eV is 4.4% of this crystal's gap in HSE06. The tests and other runs of ours that the methods' notes cite mostly used earlier builds of the programs."], "on r²SCAN": ["Aligned by the mean electrostatic potential, HSE06's valence-band top lies 0.27 eV below r²SCAN's, and its conduction-band bottom 0.08 eV above r²SCAN's, whose gap is 1.92 eV with the supercell's settings. Unless it is said below, a deep level stays put while those edges move, so its depth changes by that edge's shift.", "With r²SCAN, VASP also relaxed the states that are stable or nearly so in a larger supercell, of 96 atoms whose images lie 13.9 Å apart, and corrected them likewise. That changed their energies by −0.10 eV at +2, +0.01 eV at +1 and 0.00 eV at 0. The results include those changes, while the structures and the relaxation that follows a capture are the first cell's. Any other charge takes the change of the nearest one that was repeated. Counting from the valence-band top, the first cell alone gave (+2/+1) at 0.02 eV; (+1/0) at 0.71 eV. A still larger cell might move (+2/+1) by up to as much again, either way.", "At a charge of +2, with two unpaired electrons and 67% of the atoms' spin on one Ni, it has 4 P at 2.31 to 2.39 Å. At a charge of +1, with one unpaired electron and 70% of the atoms' spin on one Ni, it has 3 P at 2.26 Å, 2 Al at 2.58 Å and 1 In at 2.64 Å. At a charge of 0, it has 3 P at 2.27 Å, 2 Al at 2.49 Å and 1 In at 2.56 Å.", "These energies put the crystal 14 meV per atom above its competing phases of other formulas, which is within the functional's error, so it is taken as level with them, which narrows the chemical potentials' range or fixes them. From its element at 0 K, whatever else that would form, it costs 0.47 eV less.", "The atoms then move, by 1.6 amu^½ Å in mass-weighted distance, and give 0.17 eV to phonons, so the emission peaks at 1.40 eV. Of that relaxation, 0.05 eV is the correction for the cell's size, mostly for the ions' polarisation beyond it. The motion and its forces are only those within the cell. By the forces that set off that motion, the phonons' mean energy is 34 meV, and so the Huang–Rhys factor is 4.9. That makes the band 0.18 eV wide at half its height in the cold, and 0.23 eV at 300 K. The two states' parabolas cross 2.9 eV up, which is the classical barrier to capture without light. Any error in HSE06's gap passes into these energies. Stiff modes rule the phonons' mean energy, so the Huang–Rhys factor is a lower bound. This isn't the light of a transition within Ni's own d or f shells, which wasn't calculated. In our tests of an earlier version of this method in GaN, emission peaks were 0.15 to 0.9 eV too low, or 4 to 26% of its gap.", "Where Ni has a partly filled d or f shell, its levels are less sure, since r²SCAN misplaces such a shell. No run was made at a negative charge, since the search stops where PBEsol shows no level of the defect's own for more electrons, so such a state isn't ruled out. That near the valence-band top, and at so high a charge, (+2/+1) may not lie in the gap at all, given the error of the correction for the cell's size.", "With the Fermi level at the valence-band top, the formation energy is 3.05 eV at a charge of +4. By these runs that charge is never stable, and in a larger cell the defect may not keep it.", "At a charge of +3, where it isn't stable, the last carriers may be the band's own, which only so small a cell holds near the defect. The size correction reaches 1.6 eV in the first supercell, so the energy at a charge of +3 is less sure. The level (+2/+1) lies inside r²SCAN's own valence band, and would leave the gap if it moved with that edge to HSE06's.", "The chemical potentials rest on energies at 0 K in r²SCAN, by our DFT code, of the elements, the host and any competing phases, each relaxed within its symmetry and searched for lower magnetic states in small cells. Those phases were picked from lists of known and predicted crystals by earlier calculations and learned potentials' estimates, so one may have been missed. Unmeasured cells that seem to be only the host with a little of the guest weren't counted."], "on HSE06": ["Our DFT code then relaxed the perfect cell and six of the defect's structures in HSE06, on the same lattice. The perfect cell's atoms hardly moved. The valence-band top and the gap of 2.27 eV are HSE06's by our DFT code for the crystal's own cell, whose atoms were relaxed likewise, but on a k-mesh and with its symmetry kept. That hardly changed the gap.", "At each structure's end our DFT code searched for a lower electronic state, with the net spin free. The atoms were held in that search, so it can miss a state that is lower only once they have moved. At a charge of +4 it found a state 0.15 eV lower, with a net moment of 4.0 μB, which isn't counted, since a carrier is in a band or a wide orbital there, which gains too much by exchange with itself in so small a cell.", "At a charge of +1 the defect was also relaxed from the structure and spin that it has in DD-RSH-CAM, which gave the state that counts, whose gain on relaxing is from there.", "With r²SCAN, VASP also relaxed the states that are stable or nearly so in a larger supercell, of 96 atoms whose images lie 13.9 Å apart, and corrected them likewise. That changed their energies by −0.10 eV at +2, +0.01 eV at +1 and 0.00 eV at 0. HSE06 wasn't run in that cell, and its energies at those charges are given the same changes. A still larger cell might move a level by up to as much again, either way. Any other charge takes the change of the nearest one that was repeated.", "As the Fermi level rises through the gap, the defect's charge goes from +1 to 0. (+1/0) lies 1.05 eV above the valence-band top and 1.22 eV below the conduction-band bottom. No negative state was found to be stable in the gap.", "Counting from the valence-band top, the study from r²SCAN's energies, in the same gap, has (+2/+1) at 0.13 eV; (+1/0) at 0.70 eV.", "At a charge of +1, with one unpaired electron and 88% of the atoms' spin on one Ni, it has 4 P at 2.40 to 2.42 Å, 4 Al at 2.88 Å and 1 In at 2.92 Å. At a charge of 0, it has 3 P at 2.28 Å, 2 Al at 2.49 Å and 1 In at 2.55 Å.", "The defect's own relaxation in HSE06 gained 0.04 eV at +4, 0.01 eV at +3, 0.02 eV at +2, 0.01 eV at +1 and 0.01 eV at 0.", "At a charge of +1 the defect can capture an electron from the conduction-band bottom, which frees 1.22 eV. Its luminescence isn't settled, since in one parabola the forces would account for under half of the relaxation within the cell (as where a bond forms or breaks, or more rarely where one k-point sets the two states' unlike orientations apart in energy). The atoms then move, by 6.2 amu^½ Å in mass-weighted distance. Any error in HSE06's gap passes into these energies.", "Where Ni has a partly filled d or f shell, its levels are less sure, since its starting structures and spins come from semilocal functionals, and a hybrid too can misplace such a shell. No run was made at a negative charge, since the search stops where PBEsol shows no level of the defect's own for more electrons, so such a state isn't ruled out."], "on DD-RSH-CAM": ["Our DFT code then relaxed the perfect cell and six of the defect's structures in DD-RSH-CAM, on the same lattice. The perfect cell's atoms moved by up to 0.01 Å, which gained 0.00 eV, and the defect's structures were given the same moves beforehand. The valence-band top and the gap of 2.38 eV are DD-RSH-CAM's by our DFT code for the crystal's own cell, whose atoms were relaxed likewise, but on a k-mesh and with its symmetry kept. That hardly changed the gap. DD-RSH-CAM's share of exact exchange falls from 100% at short range to 12% at long range, which is the inverse of the crystal's electronic permittivity, and is half way between at 0.4 Å.", "At each structure's end our DFT code searched for a lower electronic state, with the net spin free. The atoms were held in that search, so it can miss a state that is lower only once they have moved. For the states that count it found none more than 0.03 eV lower.", "At a charge of +1 the defect was also relaxed from the structure and spin that it has in HSE06, which gave no clearly lower state that it holds tightly.", "With r²SCAN, VASP also relaxed the states that are stable or nearly so in a larger supercell, of 96 atoms whose images lie 13.9 Å apart, and corrected them likewise. That changed their energies by −0.10 eV at +2, +0.01 eV at +1 and 0.00 eV at 0. DD-RSH-CAM wasn't run in that cell, and its energies at those charges are given the same changes. A still larger cell might move a level by up to as much again, either way. Any other charge takes the change of the nearest one that was repeated.", "As the Fermi level rises through the gap, the defect's charge goes from +2 to +1, then 0. (+2/+1) lies 0.78 eV above the valence-band top and 1.59 eV below the conduction-band bottom. (+1/0) isn't settled: at a charge of 0, a further electron may well be held like the one before it, but this method can't show by how much. It isn't known whether the defect can turn negative.", "Counting from the valence-band top, the study from r²SCAN's energies, in HSE06's gap of 2.3 eV, has (+2/+1) at 0.13 eV; (+1/0) at 0.70 eV.", "At a charge of +2, with two unpaired electrons and 88% of the atoms' spin on one Ni, it has 4 P at 2.38 to 2.44 Å and 1 Al at 2.89 Å. At a charge of +1, with one unpaired electron and 95% of the atoms' spin on one Ni, it has 4 P at 2.40 to 2.45 Å, 4 Al at 2.88 Å and 1 In at 2.92 Å.", "At a charge of 0 it can rearrange, but the best such structure that was found misses being stable by 0.30 eV where it comes nearest: it has 3 P at 2.28 Å, 2 Al at 2.49 Å and 1 In at 2.54 Å.", "In DD-RSH-CAM some of the charge is in a band at a charge of +4 and +3, so those are left out.", "The defect's own relaxation in DD-RSH-CAM gained 0.13 eV at +2, 0.32 eV at +1 and 0.01 eV at 0.", "At a charge of +2 the defect can capture an electron from the conduction-band bottom, which frees 1.59 eV. The atoms then move, by 1.5 amu^½ Å in mass-weighted distance, and give 0.19 eV to phonons, so the emission peaks at 1.41 eV. Of that relaxation, 0.05 eV is the correction for the cell's size, mostly for the ions' polarisation beyond it. The motion and its forces are only those within the cell. By the forces that set off that motion, the phonons' mean energy is 34 meV, and so the Huang–Rhys factor is 5.4. That makes the band 0.19 eV wide at half its height in the cold, and 0.25 eV at 300 K. The two states' parabolas cross 2.7 eV up, which is the classical barrier to capture without light. Any error in DD-RSH-CAM's gap passes into these energies. Stiff modes rule the phonons' mean energy, so the Huang–Rhys factor is a lower bound. This isn't the light of a transition within Ni's own d or f shells, which wasn't calculated. This hybrid's light, as it's calculated here, wasn't checked against measurement.", "Where Ni has a partly filled d or f shell, its levels are less sure, since its starting structures and spins come from semilocal functionals, and a hybrid too can misplace such a shell.", "These further numbers aren't settled. By DD-RSH-CAM's own states, at +4, +3, +2, +1 and 0, (+1/0) lies 0.25 eV inside the conduction band."]}, "run_times": ["HSE06 single point, with a search for lower states, in our DFT code, 2 runs (48 to 49 atoms): 60 to 249 s each on 8 vCPUs (AMD EPYC, Intel Xeon).", "HSE06 relaxation, with a search for lower states, in our DFT code, 8 runs (48 to 49 atoms): 136 to 2,154 s each on 8 vCPUs (AMD EPYC, Intel Xeon).", "HSE06 band edges of the host in our DFT code, 2 runs (4 atoms): 5 to 6 s each on 16 vCPUs (AMD EPYC).", "HSE06 relaxation of the host's own cell in our DFT code (4 atoms): 10 s on 8 vCPUs (Intel Xeon).", "DD-RSH-CAM single point, with a search for lower states, in our DFT code, 2 runs (48 to 49 atoms): 265 to 1,993 s each on 8 vCPUs (AMD EPYC, Intel Xeon).", "DD-RSH-CAM relaxation, with a search for lower states, in our DFT code, 7 runs (48 to 49 atoms): 183 to 8,397 s each on 8 vCPUs (AMD EPYC, Intel Xeon).", "DD-RSH-CAM band edges of the host in our DFT code, 2 runs (4 atoms): 6 to 7 s each on 16 vCPUs (AMD EPYC).", "DD-RSH-CAM relaxation of the host's own cell in our DFT code (4 atoms): 28 s on 8 vCPUs (Intel Xeon).", "HSE06 single point of a reference in our DFT code (1 atoms): 94 s on 8 vCPUs (AMD EPYC).", "r²SCAN single point, with a search for lower states, in our DFT code, 4 runs (48 to 49 atoms): 30 to 59 s each on 8 vCPUs (AMD EPYC).", "r²SCAN single point of a reference in our DFT code (1 atoms): 4 s on 8 vCPUs (AMD EPYC).", "G₀W₀ of the host in our DFT code (4 atoms): 6 s on 16 vCPUs (AMD EPYC).", "G₀W₀ of a doped supercell in our DFT code (49 atoms): 51 s on 16 vCPUs (AMD EPYC)."]}